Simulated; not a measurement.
{"formula": "Cr4SnGeN2", "space_group": "P-6m2", "property": "plasma frequency and Fermi velocity", "method": {"name": "r²SCAN", "program": "The DFT code and BoltzTraP2 26.3.1", "known_error": "In our tests on 28 metals, its plasma frequencies missed the measured ones by 13% in the median and were mostly too high, most of all in the magnets Fe and FeSn, at 1.7 and 2.6 times the measured."}, "notes": ["BoltzTraP2 interpolated the bands from 266 irreducible k-points. The sums over the Fermi surface are at 300 K, without spin–orbit coupling. The plasma frequency is Drude's, unscreened. All electrons are taken to have one mean free path λ, which isn't calculated. Correlations that make electrons heavier are left out.", "These are the figures of the magnetic order that is given, and can change much with that order.", "The remaining notes are on the crystal's structure and ground state.", "r²SCAN can give a metal moments that are too large, or that the real one lacks, and can choose the wrong order.", "r²SCAN's large moments on Cr made several metals' volumes over 5% too large in our tests.", "r²SCAN puts the magnetic metals Cr, Fe and Co too low in energy beside many of their compounds, so this crystal's energy above the hull may be too high."], "structure": {"cell": {"a": 3.061, "c": 12.484}, "sites": [["Cr", "2g", 0, 0, 0.3441], ["Cr", "2h", "1/3", "2/3", 0.1801], ["Sn", "1a", 0, 0, 0], ["Ge", "1d", "1/3", "2/3", 0.5], ["N", "2i", "2/3", "1/3", 0.2533]], "relaxed_in": "r²SCAN", "starting_structure": "a calculated one from the Open Quantum Materials Database"}, "values": {"plasma_frequency_eV": 3.2, "rms_fermi_velocity_1e5_m_per_s": 6.14, "resistivity_times_mean_free_path_1e-16_ohm_m2": 29.6, "lowest_plasma_frequency_eV": 1.62, "highest_plasma_frequency_eV": 3.75, "resistivity_times_mean_free_path_along_best_axis_1e-16_ohm_m2": 21.5, "resistivity_times_mean_free_path_along_worst_axis_1e-16_ohm_m2": 118}, "ground_state": {"method": "r²SCAN", "program": "dft", "energy_above_hull_meV_per_atom": 120, "magnetic_order": "antiferromagnetic"}, "notes_on_the_results": {"notes": ["The plasma frequency is 3.75 eV in the ab plane and 1.62 along c, with a root mean square of 3.20. On their own k-mesh, these sums have 0.13 states per eV and atom at the Fermi level.", "The resistivity times λ is 21.5 × 10⁻¹⁶ Ω m² in the ab plane and 118 along c, with a harmonic mean of 29.6."]}, "run_times": {"this_property": ["r²SCAN single point with band energies, 3 runs (8 atoms, 1,024 k-points, spin-polarised): from 28 s (bands at 266 k-points) to 32 s (bands at 100 k-points) on 16 vCPUs, summing to 91 s.", "BoltzTraP2, band interpolation and Boltzmann transport, 2 runs (8 atoms, 8 bands): 6 s (100 irreducible k-points) and 6 s (266 irreducible k-points) on 4 vCPUs (AMD EPYC).", "Together these used 25 vCPU-minutes."]}}